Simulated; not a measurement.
{"formula": "Sc6CS2", "space_group": "P2_1/c", "property": "electric field gradients and quadrupole couplings", "method": {"name": "r²SCAN", "program": "dft", "known_error": "In our tests on 74 crystals, none a known magnet or with a U, 83 quadrupole couplings lay typically 10% from the measured ones, but small ones can be far off, and in four salts with nearly degenerate d orbitals Fe's Mössbauer splittings were mostly 1.6 to 3 times too large."}, "notes": ["The gradients are for atoms at rest. Vzz is the tensor's principal value of largest size. A coupling is the size of eQVzz/h, for the isotope's tabulated quadrupole moment Q (Stone, IAEA, INDC(NDS)-0833, 2021). A site's number counts its element's sites in the structure's order.", "The gradients are those of the magnetic state, whose order, uneven filling of the orbitals or slight distortion can give a site a gradient or an asymmetry that the structure's symmetry forbids. Where it makes a site's atoms differ, the largest is given. An NQR line leaves out the hyperfine field of that order, which would split it."], "caution": "Some of these results are doubtful; see the notes after them.", "values": {"sites": {"Sc1": {"Vzz_1e21_V_per_m2": -4.93, "asymmetry": 0.53, "Vzz_axis": "towards a neighbouring C", "isotope": "45Sc", "quadrupole_coupling_size_MHz": 26.2, "highest_NQR_line_MHz": 5.46}, "Sc2": {"Vzz_1e21_V_per_m2": 3.38, "asymmetry": 0.9, "Vzz_axis": "at 78° to its shortest bond (to C)", "isotope": "45Sc", "quadrupole_coupling_size_MHz": 18.0, "highest_NQR_line_MHz": 3.52}, "Sc3": {"Vzz_1e21_V_per_m2": -3.83, "asymmetry": 0.68, "Vzz_axis": "towards a neighbouring C", "isotope": "45Sc", "quadrupole_coupling_size_MHz": 20.4, "highest_NQR_line_MHz": 4.15}, "C": {"Vzz_1e21_V_per_m2": 0.37, "asymmetry": 0.55}, "S": {"Vzz_1e21_V_per_m2": 1.78, "asymmetry": 0.49, "isotope": "33S", "quadrupole_coupling_size_MHz": 2.98, "highest_NQR_line_MHz": 1.55}}}, "structure": {"cell": {"a": 5.953, "b": 6.445, "c": 10.041, "beta": 119.07}, "sites": [["Sc", "4e", 0.0717, 0.0377, 0.2406], ["Sc", "4e", 0.2185, 0.6943, 0.0728], ["Sc", "4e", 0.3659, 0.1867, 0.0554], ["C", "2a", 0, 0, 0], ["S", "4e", 0.3472, 0.1249, 0.788]], "relaxed_in": "r²SCAN", "starting_structure": "a calculated one from the Alexandria database"}, "ground_state": {"method": "r²SCAN", "program": "dft", "energy_above_hull_meV_per_atom": 85, "magnetic_order": "ferromagnetic", "kind_of_order_is_decided_in_this_method": false}, "notes_on_the_results": {"notes": ["At C and S, a coarser mesh of k-points may change the gradient by up to a quarter, or by 0.04 × 10²¹ V/m² where it is small.", "Where the asymmetry is near 1, Vzz's sign and axis say little.", "The remaining notes are on the crystal's structure and ground state.", "The magnetic order is undecided, since the lowest states are too close to rank with confidence. DFT often gives a metal weak moments that the real one lacks, so this one's may not be real."]}, "run_times": {"this_property": ["r²SCAN single point with electric field gradients, 2 runs (18 atoms, spin-polarised): 64 s (540 k-points) and 1.9 min (280 k-points) on 16 vCPUs."]}}